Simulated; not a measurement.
{"formula": "Y4SiSe3", "space_group": "Cmmm", "property": "plasma frequency and Fermi velocity", "method": {"name": "r²SCAN", "program": "The DFT code and BoltzTraP2 26.3.1", "known_error": "In our tests on 28 metals, its plasma frequencies missed the measured ones by 13% in the median and were mostly too high, most of all in the magnets Fe and FeSn, at 1.7 and 2.6 times the measured."}, "notes": ["BoltzTraP2 interpolated the bands from 1233 irreducible k-points. The sums over the Fermi surface are at 300 K, without spin–orbit coupling. The plasma frequency is Drude's, unscreened. All electrons are taken to have one mean free path λ, which isn't calculated. Correlations that make electrons heavier are left out."], "values": {"plasma_frequency_eV": 4.04, "rms_fermi_velocity_1e5_m_per_s": 6.62, "resistivity_times_mean_free_path_1e-16_ohm_m2": 21.1, "lowest_plasma_frequency_eV": 3.93, "highest_plasma_frequency_eV": 4.13, "resistivity_times_mean_free_path_along_best_axis_1e-16_ohm_m2": 20.6, "resistivity_times_mean_free_path_along_worst_axis_1e-16_ohm_m2": 21.5}, "structure": {"cell": {"a": 8.235, "b": 11.598, "c": 4.088}, "sites": [["Y", "4g", 0.2636, 0, 0], ["Y", "4j", 0, 0.259, 0.5], ["Si", "2c", 0.5, 0, 0.5], ["Se", "2d", 0, 0, 0.5], ["Se", "4e", 0.25, 0.25, 0]], "relaxed_in": "r²SCAN", "starting_structure": "a calculated one from the Alexandria database"}, "ground_state": {"method": "r²SCAN", "program": "dft", "energy_above_hull_meV_per_atom": 3, "magnetic_order": "none"}, "notes_on_the_results": {"notes": ["The plasma frequency is 4.13 eV along b, 4.06 along c and 3.93 along a, with a root mean square of 4.04. On their own k-mesh, these sums have 0.35 states per eV and atom at the Fermi level.", "The resistivity times λ is 20.6 × 10⁻¹⁶ Ω m² along b, 21.2 along c and 21.5 along a, with a harmonic mean of 21.1."]}, "run_times": {"this_property": ["r²SCAN single point with band energies (8 atoms, 240 k-points, bands at 74 k-points): 16 s on 4 vCPUs (AMD EPYC).", "r²SCAN single point with band energies, 6 runs (8 atoms, 240 k-points): from 10 s (bands at 185 k-points) to 28 s (bands at 1,233 k-points) on 16 vCPUs (AMD EPYC), summing to 1.7 min.", "BoltzTraP2, band interpolation and Boltzmann transport, 4 runs (8 atoms, 4 bands): from 5 s (74 irreducible k-points) to 12 s (1,233 irreducible k-points) on 4 vCPUs (AMD EPYC), summing to 28 s.", "Together these used 30 vCPU-minutes."]}}